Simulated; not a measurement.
{"formula": "Y3IrIn3Si2", "space_group": "P-62m", "property": "Bader charges", "method": {"name": "r²SCAN, with Bader's analysis of the density", "program": "our DFT code", "known_error": "In our tests on over 100 crystals, our DFT code's and VASP's mean charges of an element differed by 0.01 e in the median, and by about 0.3 e at most, in perchlorates, where our DFT code's match a calculation with all the electrons."}, "notes": ["A Bader charge is not an oxidation state: in a salt it's usually smaller, and in an alloy it also counts how the atoms share the space.", "Our own script averages the atoms' charges, and gives any maximum of the density on a bond between two like atoms of a non-metal or metalloid to those atoms.", "Electrons between the atoms, as in an electride, count as an atom's unless the density has a maximum there.", "The values leave out spin–orbit coupling."], "structure": {"cell": {"a": 7.214, "c": 4.31}, "sites": [["Y", "3f", 0.4066, 0, 0], ["Ir", "1a", 0, 0, 0], ["In", "3g", 0.7538, 0, 0.5], ["Si", "2d", "1/3", "2/3", 0.5]], "relaxed_in": "r²SCAN", "starting_structure": "a calculated one from the Alexandria database"}, "values": {"mean_charges_e": {"Y": 1.62, "Ir": -1.81, "In": 0.05, "Si": -1.6}, "mean_basin_volumes_Å3": {"Y": 16.3, "Ir": 26.2, "In": 21.3, "Si": 27.7}}, "ground_state": {"method": "r²SCAN", "program": "our DFT code", "energy_above_hull_meV_per_atom": 59, "magnetic_order": "none"}, "run_times": {"this_property": ["Our DFT code, r²SCAN single point with Bader charges (9 atoms, 588 k-points): 24 s on 4 vCPUs (AMD EPYC)."]}}